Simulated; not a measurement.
{"formula": "Hf6RuSi2", "space_group": "P-62m", "property": "relaxed structure and formation energy", "method": {"name": "r²SCAN", "program": "dft", "known_error": "On alloys and other crystals with few anions or none in our tests, it missed measured formation enthalpies by 0.05 eV per atom and volumes by 1.5% on average. Its competing phases and elements may have used any of our builds. Put on one zero, their energies agreed within 0.13 meV per atom in nine of ten, but about one magnetic run in fifty ended in another state."}, "notes": ["The values with spin–orbit coupling rest on a further run, with no atom moved. All the others leave it out.", "The hull is built from a list of measured and predicted phases of these elements, in the same method. Most of those were relaxed by a learned potential and then loosely by DFT, which in a few left the potential's cell as it was.", "In our tests the cohesive energies of 22 transition metals missed by 0.4 eV per atom on average, and a compound carries its elements' errors in proportion.", "The states at the Fermi level are averaged over about 0.1 eV.", "A label such as Hf1 counts that element's sites, in the structure's order.", "The formation energy is relative to hcp Hf, hcp Ru and diamond Si.", "Our list of phases has no other structure of this formula, so none was compared."], "structure": {"cell": {"a": 7.561, "c": 3.449}, "sites": [["Hf", "3f", 0.4082, 0, 0], ["Hf", "3g", 0.7397, 0, 0.5], ["Ru", "1a", 0, 0, 0], ["Si", "2d", "1/3", "2/3", 0.5]], "relaxed_in": "r²SCAN", "before_relaxation": {"source": "a guess, made by putting other elements into a structure that a learned potential had relaxed, and scaling its cell", "space_group": "P-62m", "cell": {"a": 7.731, "c": 3.324}, "sites": [["Hf", "3f", 0.3822, 0, 0], ["Hf", "3g", 0.754, 0, 0.5], ["Ru", "1a", 0, 0, 0], ["Si", "2d", "1/3", "2/3", 0.5]]}}, "values": {"formation_energy_eV_per_atom": -0.557, "energy_above_hull_meV_per_atom": 161, "cohesive_energy_eV_per_atom": 6.54, "band_gap_eV": 0.0, "states_at_fermi_level_per_eV_per_atom": 1.0, "unenhanced_sommerfeld_coefficient_mJ_per_K2_per_mol_of_atoms": 2.36, "density_g_per_cm3": 11.94, "volume_Å3_per_atom": 18.97, "magnetic_order": "none", "formation_energy_with_spin_orbit_eV_per_atom": -0.562, "band_gap_with_spin_orbit_eV": 0.0, "states_at_fermi_level_with_spin_orbit_per_eV_per_atom": 0.98, "dimensions_of_bonding": 3, "is_polar": false, "nearest_neighbours_Å": {"Hf–Ru": 2.62, "Hf–Si": 2.84}, "neighbours": {"Hf1": "4 Si at 2.87 Å, 8 Hf (2 at 3.04, 4 at 3.21 and 2 at 3.45 Å) and 1 Ru at 3.09 Å", "Hf2": "2 Ru at 2.62 Å, 2 Si at 2.84 Å and 10 Hf at 3.04 to 3.45 Å", "Ru": "9 Hf (6 at 2.62 and 3 at 3.09 Å)", "Si": "9 Hf (3 at 2.84 and 6 at 2.87 Å)"}, "shortest_distances_of_other_pairs_Å": {"Ru–Ru": 3.45, "Si–Si": 3.45}, "lowest_mixture_of_other_formulas": [{"formula": "Hf2Si", "space_group": "I4/mcm", "share_of_atoms": 0.667, "formation_energy_eV_per_atom": -0.789, "structure_is_from": "the Materials Project"}, {"formula": "HfRu", "space_group": "Pm-3m", "share_of_atoms": 0.222, "formation_energy_eV_per_atom": -0.864, "structure_is_from": "the Materials Project"}, {"formula": "Hf", "share_of_atoms": 0.111}], "energy_above_that_mixture_meV_per_atom": 161}, "notes_on_the_results": {"notes": ["DFT reaches this structure both by itself and after a learned potential has taken the relaxation's first steps. No distortion of lower symmetry was looked for, except any that an order of spins or orbitals brings, so the crystal may be unstable against one.", "No lower state came from starting with parallel or opposed spins."]}, "run_times": {"relaxation_and_ground_state": ["The learned potential PET-MAD, first guess at the structure, which DFT may not use (9 atoms): 13 s on 4 vCPUs (AMD EPYC).", "r²SCAN single point, 11 runs (9 atoms): from 14 s (250 k-points, light settings) to 42 s (250 k-points, spin-polarised, light settings) on 4 vCPUs (AMD EPYC), summing to 5.1 min.", "r²SCAN single point (18 atoms, 5×5×5 k-mesh, spin-polarised, light settings): 12 s on 16 vCPUs (AMD EPYC).", "r²SCAN relaxation, 2 runs (9 atoms): 28 s (128 k-points, 8 steps) and 34 s (275 k-points, 7 steps) on 4 vCPUs (AMD EPYC).", "r²SCAN single point with band energies (9 atoms, 324 k-points, bands at 140 k-points): 15 s on 16 vCPUs (AMD EPYC).", "r²SCAN single point with density of states (9 atoms, 144 k-points, 1,152-point k-mesh for the density of states): 26 s on 4 vCPUs (AMD EPYC).", "r²SCAN+SOC single point with density of states (9 atoms, 144 k-points, 1,152-point k-mesh for the density of states): 29 s on 16 vCPUs (AMD EPYC).", "Together these used 42 vCPU-minutes."]}}